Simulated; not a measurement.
{"formula": "Ti3Rh2IrGa3", "space_group": "P-62m", "property": "orbital make-up of the electronic states", "method": {"name": "r²SCAN, with Löwdin's projections of the states", "program": "our DFT code", "known_error": "In our tests on 61 crystals, our DFT code and VASP agreed within 0.05 eV on a centre and 1 point on a share nine times in ten, but another choice of orbitals often changes a share by 10 to 60% of itself, and typically moves a centre by 0.1 eV, or by 0.3 for an early metal's d and 0.7 for a metal's p."}, "notes": ["Our DFT code projects the states on free atoms' orbitals, made orthogonal by Löwdin's method, and our own script averages over energy, so counts and shares are approximate.", "A shell's centre is the mean energy of the middle 80% of its filled states, over all its element's atoms, and its marks are the means around their 10% and 90% points. Its count includes its share of the bonds, so a formally empty shell has one too.", "Energies are from the Fermi level, and states are counted down to −12 eV, or −17 for Ti 3d, Ga 4s and Ga 4p. A shell may have gaps between its marks, so its centre is a mean and needn't be a level. Weight in a distant band can pull a mark far out, and the centre too.", "Densities of states are of both spins, and are converged to about 5%, except beside narrow peaks and in dips. Those at the Fermi level are averaged over about 0.1 eV, so beside a steep edge they take in its tail.", "The rest of the states lies in shells that aren't named, such as most elements' outer s, or in no orbital, as between the atoms. Most metals' empty p shells aren't projected on, so their neighbours' counts and shares take in part of that weight.", "These states are calculated without spin–orbit coupling, which would split Ir 5d."], "values": {"filled_shells": {"Ti 3d": {"electrons_per_atom": 2.8, "centre_eV": -2.14, "lower_mark_eV": -5.0, "upper_mark_eV": -0.4}, "Rh 4d": {"electrons_per_atom": 8.3, "centre_eV": -3.18, "lower_mark_eV": -4.6, "upper_mark_eV": -1.7}, "Ir 5d": {"electrons_per_atom": 8.0, "centre_eV": -3.46, "lower_mark_eV": -5.7, "upper_mark_eV": -1.7}, "Ga 4s": {"electrons_per_atom": 1.1, "centre_eV": -7.3, "lower_mark_eV": -9.4, "upper_mark_eV": -2.7}, "Ga 4p": {"electrons_per_atom": 2.4, "centre_eV": -3.43, "lower_mark_eV": -6.9, "upper_mark_eV": -0.7}}, "states_at_the_fermi_level_per_eV_per_atom": 0.26, "mean_states_per_eV_per_atom_in_ranges_from_the_fermi_level": {"−1.5 to 0 eV": 0.57, "−0.3 to 0 eV": 0.26, "0 to 0.3 eV": 0.59, "0 to 1.5 eV": 0.89}, "shares_at_the_fermi_level_percent": {"Ti 3d": 65, "Rh 4d": 13, "Ga 4p": 12, "Ir 5d": 4, "Ga 4s": 1, "the rest": 5}, "states_at_the_fermi_level_per_eV_per_atom_of_its_element": {"Ti 3d": 0.51, "Rh 4d": 0.15, "Ir 5d": 0.1, "Ga 4s": 0.009, "Ga 4p": 0.094}}, "structure": {"cell": {"a": 7.209, "c": 2.978}, "sites": [["Ti", "3f", 0.3777, 0, 0], ["Rh", "2d", "1/3", "2/3", 0.5], ["Ir", "1a", 0, 0, 0], ["Ga", "3g", 0.7084, 0, 0.5]], "relaxed_in": "r²SCAN", "starting_structure": "a calculated one from the Open Quantum Materials Database"}, "ground_state": {"method": "r²SCAN", "program": "our DFT code", "energy_above_hull_meV_per_atom": 44, "magnetic_order": "none"}, "notes_on_the_results": {"notes": ["Within 1.5 eV of the Fermi level the density of states, per eV and atom and averaged over about 0.1 eV, is highest (2.03) at +1.45 eV. Within 1.5 eV of the Fermi level it is lowest (0.23) at −0.10 eV."]}, "run_times": {"this_property": ["Our DFT code, r²SCAN single point with density of states (9 atoms, 432 k-points, 2,662-point k-mesh for the density of states): 40 s on 16 vCPUs (Intel Xeon)."]}}